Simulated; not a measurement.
{"property": "migration barrier, by several methods", "host": "BAs", "host_structure": "zinc-blende", "defect": "interstitial Pt", "charge": 0, "unpaired_electrons": 0, "definition": "The highest point of the lowest path that was found on which the guest can travel without end in at least one direction, counted from the defect's lowest form (a form is a relaxed local minimum), at a fixed charge and spin. As for diffusion in equilibrium, the path needn't pass through that form, though a guest that starts there has to get out of it first. The guest may take a host atom's site while that atom stays beside it (within 3.3 Å for the lowest form, unless the path has a lower one, and about 4.7 Å on the way, or 0.3 Å more in the larger cell). It leaves out the energy to form the defect, and any trapping at others. That path is r²SCAN's, for travel in all three dimensions. A rough first look in r²SCAN tried the charges +2, +1 and 0. This one was taken as the lowest of those over part of the gap. It needn't be the stable one at a given Fermi level.", "in_every_method": "The structures are r²SCAN's, in fixed supercells on the host's r²SCAN lattice, and the other methods' values are at those. A method shares the doubts of those that it builds on. There is no zero-point, thermal or spin–orbit term, and the two functionals have no added dispersion term. The values are for supercells with no spin polarisation, and a state with opposite moments on two parts of the defect can be lower.", "check_against_measurements": "Only the two functionals were set against measurements of anything like this defect. The search can miss a lower form or path, which no later method would mend, and a measured barrier can include trapping or be along a harder direction.", "methods": [{"method": "r²SCAN", "program": "dft", "how": "Plane-wave PAW DFT, on the host's r²SCAN lattice, with the supercell fixed and all atoms free. Forms were relaxed from many starts and joined by climbing-image elastic bands, in r²SCAN at 420 eV, in 64 sites with 2×2×2 k-points. The search then went on from its low forms and hops in 216 sites with one mean-value k-point. In all it took 57 relaxations and 57 bands in r²SCAN. r²SCAN's barrier is from single points on the deciding structures, at 520 eV with 2×2×2 k-points. Those runs were made earlier, and aren't among the times below.", "known_error": "It missed 10 loosely measured barriers of interstitials, most in nitrides, by 0.43 eV on average (at worst 1.15 too low).", "barrier_eV": 1.08}, {"method": "HSE06", "program": "dft", "how": "r²SCAN's value, plus the change from r²SCAN to HSE06 in self-consistent single points, in 64 sites at 520 eV with 2×2×2 k-points.", "known_error": "With its own structures it did about as well as r²SCAN on those.", "doubts": ["Some of these results are doubtful; see the notes after them."], "barrier_eV": 1.12, "notes_on_the_results": {"doubts": ["r²SCAN's value in the smaller cell, where this and the later corrections are taken, differs from the larger cell's by 0.21 eV."]}}, {"method": "RPA+ on r²SCAN's orbitals", "program": "dft", "how": "r²SCAN's value, plus the change from r²SCAN to exact exchange with random-phase correlation and a local short-range correction, evaluated once on r²SCAN's orbitals. That is for the whole cell of 64 sites at 500 eV, without the cores' correlation, at the one k-point (½, ½, 0).", "known_error": "It wasn't checked on this sort of defect, and was no nearer than r²SCAN to other guests' measured barriers. Another k-point moved its change by up to 0.24 eV in a test with a small gap, and by 0.03 or less in four others.", "barrier_eV": 1.01, "each_run_with_its_scf": ["13.7 minutes on 32 vCPUs, with 18 GiB", "13.9 minutes on 32 vCPUs, with 18 GiB"]}, {"method": "RPA+ on HSE06's orbitals", "program": "dft", "how": "HSE06's value, plus the change from HSE06 to exact exchange with random-phase correlation and a local short-range correction, evaluated once on HSE06's orbitals. That is for the whole cell of 64 sites at 500 eV, without the cores' correlation, at the one k-point (½, ½, 0).", "known_error": "It wasn't checked on this sort of defect, and was no nearer than r²SCAN to other guests' measured barriers. Other k-points moved its change by up to 0.05 eV in five hops in Si and Ge.", "barrier_eV": 1.02, "each_run_with_its_scf": ["15.4 minutes on 32 vCPUs, with 22 GiB", "12.5 minutes on 32 vCPUs, with 22 GiB"]}, {"method": "CCSD(T) embedded in RPA+", "program": "dft", "how": "The value in RPA+ on HSE06's orbitals, plus the change when coupled cluster with singles, doubles and perturbative triples replaces it for 54 electrons on and around 1 Pt, 3 B and 2 As, in the same cell and at the same k-point. It keeps about 8 to 11 virtual natural orbitals for each occupied one, with an MP2 correction for more. The rest of the crystal stays in RPA+.", "known_error": "It wasn't checked on this sort of defect, and was no nearer than r²SCAN to other guests' measured barriers. A larger region or more virtual orbitals moved it by up to 0.03 eV in five simple closed-shell hops.", "doubts": ["Some of these results are doubtful; see the notes after them."], "barrier_eV": 1.02, "each_run_with_its_scf_and_rpa": ["36.8 minutes on 32 vCPUs, with 30 GiB", "39.2 minutes on 32 vCPUs, with 30 GiB"], "notes_on_the_results": {"doubts": ["The region's orbitals weren't clearly set apart from the rest in both structures, so the two regions may not be alike."]}}], "warnings_in_those_runs": {"correlation_precision": "With these settings, the correlated method runs partly below double precision."}, "structures": {"about": "r²SCAN's places in the smaller cell, in Å, of the atoms near the change, at the minimum and then at the saddle, where like atoms are paired by nearness. The saddle needn't lie beside the minimum, so the arrows needn't show a single hop, and an atom's periodic image may be nearer to the guest than the place that is shown. A star marks CCSD(T)'s region.", "unit_cell_ang": [[4.784, 0.0, 0.0], [0.0, 4.784, 0.0], [0.0, 0.0, 4.784]], "supercell_ang": [[0.0, 0.0, 9.568], [9.568, 0.0, 0.0], [0.0, 9.568, 0.0]], "atoms": ["Pt* 0.00 0.00 0.00 → 0.36 0.64 0.81", "B* 1.70 0.46 1.03 → 2.18 0.63 0.81", "B* -0.97 0.69 -1.75 → -0.99 0.67 -1.69", "B* -0.97 -1.85 0.81 → -0.99 -1.86 0.85", "As* 0.34 -0.62 2.26 → 0.02 -0.94 2.38", "As* 0.14 2.20 -0.60 → 0.02 2.21 -0.77", "As -2.30 -0.62 -0.39 → -2.11 -0.56 -0.38", "B 1.48 -1.75 -1.57 → 1.47 -1.74 -1.56", "B -0.96 3.13 0.81 → -0.99 3.13 0.77", "B -0.92 0.65 3.26 → -0.99 0.60 3.31", "As 2.77 -0.61 -0.36 → 2.86 -0.65 -0.47", "As 0.29 -0.56 -2.85 → 0.28 -0.54 -2.77", "As -2.08 1.81 1.98 → -2.11 1.83 2.00", "As 0.27 -3.00 -0.39 → 0.28 -2.95 -0.37", "As 2.69 1.86 2.02 → 2.86 1.92 2.09"]}, "run_times": ["r²SCAN single point, in the DFT code, 2 runs (65 atoms): 17 to 23 s each on 16 vCPUs (AMD EPYC).", "HSE06 single point, in the DFT code, 2 runs (65 atoms): 67 to 93 s each on 16 vCPUs (AMD EPYC).", "RPA+ single point on r²SCAN's orbitals, in the DFT code, 2 runs (65 atoms): 821 to 837 s each on 32 vCPUs (AMD EPYC).", "RPA+ single point on HSE06's orbitals, in the DFT code, 2 runs (65 atoms): 750 to 927 s each on 32 vCPUs (AMD EPYC).", "CCSD(T) within RPA+ single point on HSE06's orbitals, in the DFT code, 2 runs (65 atoms): 2,212 to 2,356 s each on 32 vCPUs (AMD EPYC)."]}